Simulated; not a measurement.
{"material": "amorphous SiO₂/largely crystalline HfO₂ with an oxide layer of 75% Sc and 25% Bi", "family": "dipole layers between amorphous silica and largely crystalline hafnia", "design": {"dopant": "Bi", "codopant": "Sc", "share": 75}, "added_cations_1e14_per_cm2": {"Bi": 1.81, "Sc": 5.44}, "method": "Learned potentials made this structure. NEP89 quenched the two films, and PET-MAD relaxed them, and then, with every mass set to 25 u, melted the middle of the stack at 5000 K, held it at 3200 K for 4.5 ps, cooled it to 1400 K in 9 ps and then to 100 K, and relaxed it. r²SCAN at 500 eV (PAW, Γ point, dipole correction) then relaxed it for up to 12 steps, towards 0.12 eV/Å. Atoms tagged 0 stayed where the potentials put them, and those tagged 2 moved as one body. The undoped stacks' and crystalline oxides' values were calculated beforehand in the DFT code, with the same PAW files. A threshold shift is the vacuum step of a blank, which is the same stack with a layer of HfO₂, less this stack's.", "check_against_measurements": "This method missed its check: for six elements, differences between mean shifts were 0.32 V off, where 0.25 was allowed and predicting no change gives 0.44. That supports a large change's direction, and not its size. The other quantities are unchecked. No measured shift was compared for Bi. Measured with Sc alone, in other stacks: −0.05 V for a whole film of its oxide, with fixed charge taken out (Adachi et al., ECS Transactions 11(4), 157, 2007).", "limits": "There is no silicon channel, gate metal or fixed charge, and the layer was put at the interface by hand. The potentials have no explicit long-range electrostatics. PET-MAD's energies favour large dipoles more than r²SCAN's do, so it probably exaggerates differences between layers. The slab's free faces can set its gap. The melt's height is fixed by an assumed volume for each oxide, which the added thickness mostly repeats.", "note": "This is one small glass. Its step scatters from glass to glass by 0.6 to 1.2 V, depending on the layer, so only the mean of many is a prediction. A state's shares are as the DFT code divides it among the atoms, and another division would give other shares.", "zero_of_the_shifts": "The blank only adds HfO₂ to HfO₂, which should shift nothing, yet its vacuum step lies 0.26 ± 0.05 V from that of the stack with no layer, for an unknown cause. So the zero of these shifts is unsure by about that much, and those from the blank were mostly more negative than the measured ones.", "threshold_shift_of_all_cells_V": {"mean": -0.292, "standard_error": 0.066, "cells": 126, "mean_from_the_stack_with_no_layer": -0.022}, "r2SCAN": {"vacuum_step_hafnia_less_silica_eV": -1.235, "slab_gap_eV": 4.195, "highest_filled_state_shares": {"O": 0.94, "Si": 0.01, "Hf": 0.04, "Sc": 0.02, "Bi": 0.0}, "lowest_empty_state_shares": {"O": 0.27, "Si": 0.01, "Hf": 0.03, "Sc": 0.67, "Bi": 0.02}, "threshold_shift_V": -0.661, "largest_force_left_eV_per_angstrom": 0.094, "dopants": {"Bi": {"effective_coordination_number": 3.49, "oxygen_bond_angstrom": 2.17, "share_of_its_oxygens_on_Si": 0.86, "share_of_its_oxygens_on_Hf": 0.14}, "Sc": {"effective_coordination_number": 4.77, "oxygen_bond_angstrom": 2.066, "share_of_its_oxygens_on_Si": 0.63, "share_of_its_oxygens_on_Hf": 0.48}}, "Si_O_Si_bridges": 36, "oxygens_on_one_Si": 25, "O_O_bonds": 0}, "structure_from_the_learned_potentials": {"cell_angstrom": [10.5, 10.5, 29.0], "elements": "O O O O Si Si O Si Si Si Si O O Si O O O O Si O O O Si O O O Si Si O Si Si Si Si O O O O Si O O O Si O Si O O O O Si O O O O O O Si Si O Si O O O O O Si O O O O Si O O Hf O O O O O O O O O O O O O O Hf O Hf O Hf O O Hf O O O O O Hf Hf O Hf O O O O O Hf O Hf Hf Hf O Hf O Hf O Hf O O O O O O Hf Hf Hf O Hf O O O Hf Hf Hf O O O O Hf Hf O Sc O O O O Sc O O Sc Sc O O O Sc Bi O Sc Bi O O", "tags": "11100110101111110100100100100100010101110111101110000011010011101010010111211112112221122211221212112121222222211222121212121112221211212112111211111111111111111111", "positions_angstrom": [[1.51, 2.819, 9.88], [3.463, 0.389, 14.16], [0.433, 6.555, 13.348], [1.158, 9.436, 7.268], [10.282, 9.322, 8.074], [7.377, 6.083, 18.798], [3.374, 2.37, 11.771], [3.871, 9.848, 6.582], [0.174, 5.19, 12.525], [7.702, 5.45, 6.534], [3.851, 0.181, 9.436], [4.408, 6.773, 11.015], [1.074, 5.131, 11.168], [8.78, 9.689, 14.89], [5.262, 4.508, 15.579], [8.985, 5.262, 12.266], [6.388, 6.367, 6.335], [1.043, 1.622, 12.178], [8.786, 3.986, 8.927], [4.925, 8.612, 6.412], [10.251, 4.594, 9.056], [4.45, 1.598, 8.904], [5.206, 7.167, 7.096], [9.177, 7.816, 11.49], [5.641, 7.363, 8.66], [8.546, 9.056, 5.494], [4.465, 7.385, 12.531], [4.771, 2.083, 7.391], [7.656, 3.997, 5.8], [1.186, 4.395, 9.724], [1.164, 9.407, 5.656], [3.706, 4.853, 7.991], [9.131, 0.048, 5.898], [4.844, 4.929, 9.175], [3.899, 6.18, 7.055], [8.174, 3.623, 10.361], [9.299, 10.493, 7.527], [7.626, 4.706, 11.472], [5.58, 8.599, 12.389], [8.258, 4.622, 18.358], [9.624, 7.906, 7.614], [9.105, 9.298, 10.924], [5.645, 1.944, 14.466], [6.099, 9.805, 11.376], [4.954, 9.898, 10.264], [0.422, 7.996, 5.248], [2.484, 0.401, 10.254], [6.847, 5.907, 10.694], [5.468, 6.268, 9.885], [3.931, 3.467, 7.159], [6.352, 2.299, 7.258], [4.395, 0.877, 6.348], [0.125, 0.099, 5.191], [2.744, 9.601, 5.398], [6.021, 0.623, 12.341], [2.096, 1.779, 10.974], [9.46, 7.758, 5.978], [9.56, 10.37, 12.031], [7.792, 2.586, 6.605], [8.871, 6.288, 5.758], [6.672, 3.887, 12.444], [7.505, 9.616, 10.61], [7.804, 8.982, 13.822], [8.246, 1.367, 5.615], [4.226, 5.247, 14.557], [8.867, 2.793, 7.816], [0.494, 3.914, 13.432], [2.251, 5.004, 8.69], [7.91, 5.144, 8.14], [2.47, 0.672, 15.441], [3.472, 9.816, 8.17], [10.158, 9.448, 9.669], [5.229, 2.49, 16.34], [8.586, 2.66, 20.113], [1.536, 9.524, 23.806], [5.612, 9.125, 19.032], [1.199, 1.469, 14.838], [8.211, 9.276, 16.391], [8.3, 7.505, 18.318], [6.779, 6.025, 23.809], [3.289, 9.412, 20.164], [6.455, 1.052, 19.334], [1.851, 7.773, 21.99], [9.594, 9.528, 23.757], [9.59, 6.033, 23.764], [0.631, 4.115, 17.975], [0.819, 0.857, 18.107], [5.631, 0.776, 23.378], [4.381, 4.283, 21.796], [8.223, 6.029, 22.287], [3.242, 1.969, 16.219], [4.347, 7.663, 19.646], [4.381, 0.776, 21.791], [7.106, 4.278, 21.993], [9.464, 7.493, 16.521], [7.105, 0.777, 21.993], [3.242, 5.96, 20.157], [4.337, 6.036, 23.754], [8.684, 0.955, 18.091], [0.14, 8.497, 17.883], [5.635, 4.277, 23.381], [4.578, 0.562, 19.724], [7.105, 7.777, 21.996], [4.434, 4.34, 19.634], [1.854, 0.776, 21.989], [9.633, 0.777, 21.803], [9.593, 2.527, 23.758], [6.78, 9.527, 23.809], [1.851, 4.28, 21.984], [2.969, 9.525, 22.273], [4.338, 9.528, 23.746], [10.023, 0.857, 19.673], [1.898, 9.618, 18.291], [0.388, 0.775, 23.384], [9.632, 4.28, 21.804], [5.63, 7.776, 23.382], [3.295, 0.664, 18.314], [0.389, 4.276, 23.385], [8.455, 9.586, 20.0], [0.386, 7.774, 23.388], [0.463, 6.196, 19.442], [1.535, 6.022, 23.807], [0.598, 9.598, 20.025], [1.536, 2.529, 23.8], [6.58, 6.163, 17.344], [3.516, 2.521, 20.106], [7.504, 2.584, 18.363], [2.971, 6.027, 22.276], [8.221, 9.527, 22.285], [4.338, 2.528, 23.745], [9.972, 4.319, 19.65], [6.779, 2.527, 23.805], [3.028, 6.019, 15.308], [3.171, 4.365, 18.077], [8.223, 2.527, 22.284], [9.829, 7.973, 19.716], [2.97, 2.528, 22.271], [0.622, 2.592, 19.987], [6.014, 0.622, 16.826], [9.633, 7.774, 21.803], [8.42, 6.094, 20.213], [1.788, 5.853, 17.887], [7.262, 9.967, 18.156], [4.38, 7.776, 21.793], [8.952, 7.35, 13.348], [3.735, 3.977, 13.662], [8.984, 0.749, 14.718], [0.727, 6.529, 16.316], [5.087, 6.283, 13.592], [5.166, 2.648, 12.677], [8.513, 6.3, 15.169], [7.321, 3.051, 16.406], [2.081, 2.738, 13.607], [1.778, 7.446, 14.624], [5.86, 6.039, 19.652], [3.085, 7.875, 13.175], [2.213, 9.749, 16.2], [7.201, 4.998, 15.987], [9.476, 1.698, 12.915], [2.915, 7.668, 18.195], [1.994, 2.491, 18.39], [5.515, 10.301, 14.429], [10.084, 8.618, 14.852], [5.571, 3.267, 18.34]]}, "structure_after_r2SCAN": {"cell_angstrom": [10.5, 10.5, 29.0], "elements": "O O O O Si Si O Si Si Si Si O O Si O O O O Si O O O Si O O O Si Si O Si Si Si Si O O O O Si O O O Si O Si O O O O Si O O O O O O Si Si O Si O O O O O Si O O O O Si O O Hf O O O O O O O O O O O O O O Hf O Hf O Hf O O Hf O O O O O Hf Hf O Hf O O O O O Hf O Hf Hf Hf O Hf O Hf O Hf O O O O O O Hf Hf Hf O Hf O O O Hf Hf Hf O O O O Hf Hf O Sc O O O O Sc O O Sc Sc O O O Sc Bi O Sc Bi O O", "tags": "11100110101111110100100100100100010101110111101110000011010011101010010111211112112221122211221212112121222222211222121212121112221211212112111211111111111111111111", "positions_angstrom": [[1.534, 2.892, 10.097], [4.117, 1.187, 14.262], [0.607, 6.712, 13.326], [1.158, 9.436, 7.268], [10.282, 9.322, 8.074], [8.304, 6.632, 19.07], [3.566, 2.566, 11.838], [3.871, 9.848, 6.582], [0.208, 5.364, 12.494], [7.702, 5.45, 6.534], [3.882, 0.184, 9.454], [4.556, 6.85, 11.061], [1.085, 5.321, 11.12], [9.495, 10.267, 15.071], [5.973, 4.837, 15.596], [9.055, 5.332, 12.25], [6.388, 6.367, 6.335], [1.307, 1.69, 12.429], [8.786, 3.986, 8.927], [4.925, 8.612, 6.412], [10.271, 4.547, 9.057], [4.45, 1.598, 8.904], [5.206, 7.167, 7.096], [9.118, 8.022, 11.677], [5.641, 7.363, 8.66], [8.546, 9.056, 5.494], [4.807, 7.484, 12.541], [4.771, 2.083, 7.391], [7.656, 3.997, 5.8], [1.198, 4.442, 9.759], [1.164, 9.407, 5.656], [3.706, 4.853, 7.991], [9.131, 0.048, 5.898], [4.837, 4.951, 9.187], [3.899, 6.18, 7.055], [8.206, 3.641, 10.376], [9.299, 10.493, 7.527], [7.687, 4.752, 11.492], [5.966, 8.647, 12.373], [9.182, 5.176, 18.702], [9.624, 7.906, 7.614], [9.181, 9.436, 10.93], [6.541, 2.058, 14.605], [6.237, 9.912, 11.352], [5.014, 9.949, 10.314], [0.422, 7.996, 5.248], [2.595, 0.494, 10.376], [6.914, 5.911, 10.651], [5.518, 6.269, 9.883], [3.931, 3.467, 7.159], [6.352, 2.299, 7.258], [4.395, 0.877, 6.348], [0.125, 0.099, 5.191], [2.744, 9.601, 5.398], [6.184, 0.673, 12.4], [2.284, 1.884, 11.134], [9.46, 7.758, 5.978], [9.733, 10.537, 11.96], [7.792, 2.586, 6.605], [8.871, 6.288, 5.758], [6.749, 3.924, 12.467], [7.623, 9.833, 10.532], [8.259, 9.629, 14.213], [8.246, 1.367, 5.615], [4.762, 5.385, 14.647], [8.867, 2.793, 7.816], [0.607, 4.088, 13.386], [2.251, 5.004, 8.69], [7.91, 5.144, 8.14], [3.342, 1.412, 15.727], [3.472, 9.816, 8.17], [10.223, 9.409, 9.671], [6.254, 2.815, 16.466], [9.558, 3.237, 20.385], [2.587, 10.128, 24.081], [6.568, 9.693, 19.3], [1.997, 2.202, 15.34], [9.183, 9.939, 16.647], [9.16, 8.072, 18.54], [7.83, 6.629, 24.083], [4.275, 10.001, 20.439], [7.428, 1.622, 19.636], [2.902, 8.377, 22.264], [10.645, 10.132, 24.031], [10.642, 6.637, 24.038], [1.533, 4.701, 18.202], [1.742, 1.446, 18.35], [6.682, 1.38, 23.652], [5.432, 4.887, 22.071], [9.274, 6.633, 22.562], [4.238, 2.552, 16.539], [5.276, 8.259, 19.913], [5.432, 1.38, 22.066], [8.158, 4.882, 22.268], [10.233, 8.088, 16.732], [8.157, 1.381, 22.267], [4.261, 6.57, 20.473], [5.388, 6.64, 24.029], [9.612, 1.578, 18.353], [1.041, 8.998, 18.054], [6.686, 4.881, 23.655], [5.527, 1.169, 19.993], [8.156, 8.382, 22.27], [5.38, 4.93, 19.863], [2.905, 1.38, 22.264], [10.684, 1.381, 22.077], [10.644, 3.131, 24.032], [7.831, 10.132, 24.084], [2.903, 4.884, 22.258], [4.02, 10.129, 22.548], [5.389, 10.132, 24.021], [10.975, 1.445, 19.918], [2.839, 10.2, 18.482], [1.44, 1.379, 23.658], [10.683, 4.884, 22.078], [6.682, 8.381, 23.656], [4.202, 1.251, 18.625], [1.44, 4.88, 23.659], [9.45, 10.172, 20.262], [1.437, 8.378, 23.662], [1.436, 6.776, 19.669], [2.586, 6.626, 24.082], [1.56, 10.152, 20.212], [2.587, 3.133, 24.075], [7.445, 6.61, 17.623], [4.487, 3.124, 20.382], [8.417, 3.186, 18.643], [4.023, 6.631, 22.55], [9.272, 10.131, 22.56], [5.389, 3.132, 24.02], [10.938, 4.9, 19.919], [7.831, 3.131, 24.079], [3.562, 6.175, 15.396], [4.055, 5.035, 18.374], [9.274, 3.131, 22.558], [10.778, 8.54, 19.946], [4.021, 3.133, 22.546], [1.596, 3.184, 20.225], [6.96, 1.068, 17.138], [10.685, 8.378, 22.078], [9.42, 6.73, 20.467], [2.629, 6.439, 18.035], [8.204, 10.552, 18.462], [5.432, 8.38, 22.068], [9.349, 7.886, 13.589], [4.138, 4.1, 13.868], [9.86, 1.253, 14.668], [1.415, 7.027, 16.442], [5.483, 6.409, 13.572], [5.33, 2.631, 12.938], [9.115, 6.92, 15.399], [8.178, 3.641, 16.637], [2.321, 3.071, 13.683], [2.165, 7.378, 14.538], [6.84, 6.616, 19.944], [3.461, 8.038, 13.211], [3.209, 10.475, 16.461], [7.834, 5.548, 16.133], [9.69, 1.951, 12.72], [3.82, 8.226, 18.437], [2.948, 3.074, 18.637], [6.037, 10.496, 14.519], [10.669, 9.06, 14.854], [6.453, 3.765, 18.566]]}, "run_times": ["melt and quench of 2 cells with the learned potential PET-MAD, 64 runs (164 atoms): 3,296 to 5,388 s each on 4 vCPUs (AMD EPYC).", "r²SCAN relaxation, 126 runs (164 atoms): 92 to 1,962 s each on 16 vCPUs (AMD EPYC, Intel Xeon).", "HSE06 single point, 4 runs (164 atoms): 405 to 858 s each on 16 vCPUs (AMD EPYC, Intel Xeon)."]}